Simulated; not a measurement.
{"compound": "Al(C19H36N3)Cl2", "formula": "C19H36AlCl2N3", "g_per_mol": 404.4, "ligands_with_charges_guessed_from_their_bond_lengths": {"C19H36N3": "CC(C)N(C(=NC1CCCCC1)[N-]C1CCCCC1)C(C)C, bound by 2 N", "Cl": "[Cl-], bound by 1 Cl"}, "crystal": "The start is a measured structure (at 150 K, Riddlestone et al., 2013, doi:10.1039/c2dt31974h; COD 7022186). As it's used here, it's in C2/c and is made of molecules, with 2 C19H36AlCl2N3 in a primitive cell.", "method": "Plane-wave PAW DFT in VASP 6.6.1, at 520 eV, without spin–orbit coupling. rev-vdW-DF2 relaxed the crystal, with its cell and in its starting symmetry unless a mode at Γ proved clearly unstable, and the free molecule. r²SCAN-D4, r²SCAN+rVV10 and, in all but the dearest crystals, PBE0-D4 are single points on those structures. The compound is taken to stay this crystal and to evaporate whole: melting, other crystal forms, the loss of a ligand and decomposition weren't calculated, so a value doesn't show that it can be sublimed. Each molecule is in a cube that keeps it over 9 Å from its images, with a dipole correction. The crystal's k-mesh is 2×2×2 for its energies, in a primitive cell of 10.1×10.6×11.8 Å, and repeats over at least 10.5 Å for its relaxation. PBE0's exact exchange is cut off at 7 Å in both phases. No larger or smaller molecule was tried in the vapour. Its vibrations weren't calculated, so it has no vapour pressure, and the crystal's stability is untested.", "known_errors": ["In a check against measurements, rev-vdW-DF2 met our marks for enthalpies and temperatures, but missed our mark for changes between like compounds. They're mostly halides, carbonyls, cyclopentadienyls and β-diketonates, with no amide or alkoxide. Some vibrations, single points and gases' shapes were redone after its first scores.", "On 69 measured crystals the enthalpy's mean error was 13% in rev-vdW-DF2, 13% in r²SCAN-D4, 19% in r²SCAN+rVV10 and 11% in PBE0-D4, with biases of +8%, +3%, +17% and +3%. Part of that is the measurements', as two of one compound differ by 13% on average, in the 39 that have several. In rev-vdW-DF2 the change between 92 like pairs was off by 14 kJ/mol (81% of its mean size), with the right sign in 40 of the 53 changes of 10 kJ/mol or more.", "On 29, the kelvins at which a measured pressure is reached were off by 8%, 12%, 8% and 12%, in that order of methods, and the pressures by a mean 1.0, 1.6, 1.0 and 1.7 powers of ten. For the 16 metal-organics, hypothetical packings included, log10 of the calculated pressure over the measured one averaged +1.2, +1.9, +0.1 and +2.4, and 9 M(acac)3's entropies of sublimation were 12 to 20% too high, which r²SCAN+rVV10's high enthalpies offset.", "Hypothetical packings were off by 24% in 25 enthalpies and 15% in 6 temperatures, in rev-vdW-DF2. The worst temperature, ZrBr4's, was off by -44%.", "A second DFT program, our DFT code, repeated 44 early crystals' static energies on the same structures. It differed by a mean 1.5% in r²SCAN+rVV10, but was always lower in rev-vdW-DF2: by 4 to 7% for compounds with carbon, and by up to 18% for halides.", "In small crystals, 680 eV (six tested) or finer grids (five) moved the static energies by 0.6% at most. Another 3 Å on the least vacuum and the mesh's least repeat (eleven) moved them by up to 0.3%, or 2% in SbI3. A larger cell for the vibrations moved six crystals' entropies by up to 1.6%, and their lowest optical modes by up to 7%, but in 39 whose first cell had forces of over 0.04 eV/Å it moved the entropy by up to 6%, and in 17 of those a low mode by 10 to 58%. ", "For a random 30 early molecules of over 35 atoms, a longer search of the gas's shapes, from another seed, gained at most 0.6 kJ/mol (0.3% of the static energy). "], "spin": {"net_unpaired_electrons": "0", "about": "No other spin of the crystal's own molecule was calculated."}, "sublimation": [{"change": "Al(C19H36N3)Cl2, crystal → Al(C19H36N3)Cl2, gas", "static_energy_kJ_per_mol": {"rev-vdW-DF2": 158.6, "r²SCAN-D4": 139.5, "r²SCAN+rVV10": 161.1, "PBE0-D4": 134.4, "range": "26.7 kJ/mol, 18% of their mean size"}, "enthalpy_at_298_K_kJ_per_mol_guessed_as_2RT_less": {"rev-vdW-DF2": 153.7, "r²SCAN-D4": 134.6, "r²SCAN+rVV10": 156.1, "PBE0-D4": 129.5, "range": "26.6 kJ/mol, 19% of their mean size"}}], "parts_of_the_first_static_energy_kJ_per_mol": {"parting_the_rigid_molecules_in_rev-vdW-DF2": 163.7, "their_relaxing_in_the_gas_in_rev-vdW-DF2": -5.1, "the_D4_term_of_r²SCAN-D4": 83.1, "the_D4_term_of_PBE0-D4": 132.6}, "in_rev-vdW-DF2": {"mean_bonds_Å": {"measured": {"Al–Cl": 2.125, "Al–N": 1.865}, "relaxed_crystal": {"Al–Cl": 2.148, "Al–N": 1.882}, "gas": {"Al–Cl": 2.13, "Al–N": 1.9}}, "crystal": {"density_g_per_cm3": 1.212, "short_contacts_between_molecules_Å": {"C···H": 2.74, "Cl···H": 2.84, "H···H": 2.28}, "space_group": "C2/c", "hall_symbol": "-C 2yc", "cell_Å_and_degrees": [18.609, 10.119, 11.775, 90.0, 91.917, 90.0], "fractional_sites": "Cl 0.9264 0.2397 0.8407; Al 0.5000 0.8607 0.7500; N 0.5000 0.2236 0.7500; N 0.9590 0.5105 0.6786; C 0.9159 0.8817 0.6419; C 0.5472 0.3673 0.5952; C 0.7312 0.4736 0.6120; C 0.7824 0.4501 0.5150; C 0.7574 0.5874 0.6884; C 0.8595 0.4260 0.5597; C 0.8341 0.5614 0.7338; C 0.9827 0.7929 0.6410; C 0.8856 0.5398 0.6364; C 0.5000 0.0892 0.7500; H 0.8990 0.9032 0.5533; H 0.9271 0.9768 0.6844; H 0.8706 0.8340 0.6835; H 0.5356 0.3896 0.5048; H 0.5576 0.4613 0.6394; H 0.5961 0.3063 0.6005; H 0.7276 0.3824 0.6639; H 0.6766 0.4942 0.5776; H 0.7814 0.5380 0.4590; H 0.7638 0.3660 0.4619; H 0.7558 0.6806 0.6388; H 0.7207 0.6017 0.7592; H 0.8968 0.4154 0.4891; H 0.8617 0.3326 0.6090; H 0.8536 0.6438 0.7881; H 0.8350 0.4717 0.7875; H 0.9722 0.7124 0.5802; H 0.8845 0.6295 0.5826"}, "gas": {"Al(C19H36N3)Cl2": {"search": "The learned potential OrbMol-v2 relaxed 32 shaken starts, with any groups turned, and no other isomer tried. DFT relaxed the shape that it has in the crystal's start, and the potential's lowest. They ended within 0.3 kJ/mol.", "ligand_atoms_at_bonding_distance": "Al has 2 Cl and 2 N", "dipole_D": 7.56, "structure_Å": "Cl -0.339 1.571 -3.049; Cl -1.768 2.957 -0.104; Al -0.634 1.364 -0.949; N 0.687 -1.477 1.028; N -1.004 -0.400 -0.347; N 0.835 0.763 0.095; C -0.281 -3.781 1.497; C -0.175 -2.050 3.331; C 2.848 -1.736 2.344; C 2.521 -2.991 0.178; C -2.951 -2.870 -3.291; C 2.517 3.804 2.641; C -3.787 -2.229 -2.178; C -1.589 -3.329 -2.760; C 3.213 3.463 1.320; C 1.955 2.544 3.307; C -3.031 -1.079 -1.506; C -0.839 -2.171 -2.096; C 2.277 2.701 0.377; C 1.014 1.793 2.359; C -0.280 -2.283 1.815; C 2.149 -1.734 0.981; C -1.674 -1.545 -0.968; C 1.725 1.437 1.043; C 0.197 -0.423 0.294; H -1.178 -4.242 1.939; H 0.592 -4.290 1.931; H -0.295 -3.973 0.415; H -1.060 -2.490 3.816; H 0.712 -2.522 3.773; H -0.160 -0.977 3.570; H 3.937 -1.688 2.189; H 2.551 -0.876 2.961; H 2.641 -2.658 2.906; H 3.606 -2.981 -0.007; H 2.285 -3.921 0.712; H 2.014 -3.006 -0.797; H -2.792 -2.130 -4.097; H -3.495 -3.718 -3.739; H 1.686 4.507 2.442; H 3.215 4.319 3.321; H -4.033 -2.997 -1.420; H -4.747 -1.865 -2.578; H -1.742 -4.141 -2.023; H -0.981 -3.756 -3.575; H 4.105 2.842 1.528; H 3.577 4.379 0.828; H 2.794 1.881 3.596; H 1.424 2.802 4.239; H -3.622 -0.644 -0.682; H -2.859 -0.271 -2.242; H 0.130 -2.514 -1.694; H -0.617 -1.386 -2.842; H 2.793 2.426 -0.559; H 1.426 3.351 0.097; H 0.633 0.874 2.836; H 0.136 2.420 2.122; H -1.256 -1.872 1.524; H 2.541 -0.889 0.398; H -1.877 -2.336 -0.220; H 2.593 0.797 1.292"}}}, "run_times": ["r²SCAN single point on a molecule, to choose its spin, in VASP (61 atoms): 86 s on 16 vCPUs (AMD EPYC).", "rev-vdW-DF2 relaxation of a crystal and its cell in VASP (122 atoms): 443 s on 16 vCPUs (AMD EPYC).", "single points on a crystal, up to r²SCAN+rVV10, in VASP (122 atoms): 1,093 s on 16 vCPUs (Intel Xeon).", "single points on a crystal, up to PBE0, in VASP (122 atoms): 17,657 s on 32 vCPUs (Intel Xeon).", "rev-vdW-DF2 single point on a molecule in its crystal's shape, in VASP (61 atoms): 199 s on 16 vCPUs (Intel Xeon).", "a search of a molecule's shapes, with the learned potential OrbMol-v2 (61 atoms): 319 s on 8 vCPUs (AMD EPYC).", "rev-vdW-DF2 relaxation of a molecule in VASP, 2 runs (61 atoms): 1,050 to 1,116 s each on 16 vCPUs (AMD EPYC).", "single points on a molecule, up to r²SCAN+rVV10, in VASP (61 atoms): 853 s on 16 vCPUs (AMD EPYC).", "single points on a molecule, up to PBE0, in VASP (61 atoms): 684 s on 16 vCPUs (AMD EPYC)."]}